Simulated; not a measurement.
{"step": "As–H → H in one of that atom's back bonds", "site": "a dangling bond on As, backed by two Ga", "place": "0.7 Å into the GaAs from interface 1, the upper As-terminated (001) face of GaAs under Al₂O₃", "stack": "Al₂O₃ on As-terminated GaAs(001)", "series": ["the step X–H → H in one of that atom's back bonds (X is the site's own atom), at the dangling bonds in a stack of Al₂O₃ on As-terminated GaAs(001)"], "model": "The clean cell has 242 atoms and is 11.3 × 11.3 Å in the plane. It repeats 19 Å of GaAs and 12 Å of amorphous Al₂O₃, with no vacuum. The cell is a periodic stack of 19 Å of GaAs(001), at its own r²SCAN lattice in the plane, and 12 Å of amorphous Al₂O₃, of about 3.1 g/cm³. The channel's two faces have 12 As–Al and 4 As–H bonds, and 4 As–As between their own atoms. The film has just enough oxygen to close every shell. The learned potentials NEP89 and PET-MAD melted the film and cooled it over about 110 ps, with restraints that kept the faces' chosen bonds, the layers and a small dipole, and kept it from crystallising. It was chosen from several such quenches for a clean gap and a weak field in the channel, in r²SCAN. r²SCAN made and undid 24 defects in it, to let it settle, and relaxed its atoms and its period. A real interface has many local structures, and this is only one model. Its faces' As was allowed to bond to the film's metal but not to O, which sets a large dipole. Eight As atoms there are threefold. In HSE06 the film's bands, and probably its defects' levels with them, lie 1.0 eV lower against the channel than on a cation-terminated (001) face, and the barrier for electrons is 0.4 eV in place of 1.4. Measured barriers are nearer the latter.", "method": "Plane-wave PAW DFT in our DFT code, with waves that fade out about a cutoff of 510 eV and end at 561, the one k-point (¼, ¼, ¼) and 0.01 eV of Gaussian smearing. A model of springs sketched routes for this step, with its possible partners and the sides from which they meet. PET-MAD and another learned potential followed those, and proposed 3 routes. The meta-GGA r²SCAN took a single point at each one's top, and relaxed the ends of each, with all atoms free in a fixed lattice. It ran a climbing-image nudged elastic band of five inner images on 2 of them, and the one with about the lowest top is given, with a preference for the named bonds and for low ends. The screened hybrid HSE06 then relaxed that route's ends and band again. The values in the double range-separated hybrid HISS are single points on HSE06's structures. The values in the GGA RPBE are single points on r²SCAN's structures. The periodic images of each stage's fitted dipole are removed by this study's own model of layered dielectrics. Every functional's start, top and end were solved with a search for lower electronic states. This is one step at one site of one model, and another mechanism can be lower. The energies have no vibrations, tunnelling or temperature.", "known_errors": "Against 10 measured activation energies of H₂'s reaction with dangling bonds and of the H's loss, with zero-point terms, HSE06 was 0.35 eV off on average (16% of their size). That missed our marks, but beat predicting no change between like cases. The others' mean misses were: HISS 0.36 eV (17%), r²SCAN 0.39 eV (18%). At the Si and Ge of a channel, its barriers counted from H₂ in the gas were on average 0.33 eV too low (21%), and its energies to free an H atom 0.48 eV too high (18%). Some of the measured barriers count from H₂ dissolved in the oxide, which could move that first error by 0.1 eV (6%) either way. Those are all in Si, SiGe, SiC or SiO₂, and no other material's, passivant's or step's energy was checked. In 162 cases drawn at random, a wider search from another seed found a top over 0.1 eV lower in r²SCAN for 11, by up to 1.05 eV (65% of its barrier). In 124 cases, VASP's r²SCAN barrier on the same structures differed by 0.01 eV on average (0.9%).", "notes": ["In HSE06 and r²SCAN the step between the relaxed ends differs from its name, as As101–As104 also forms.", "In HSE06 and r²SCAN H243 ends on Ga93 alone, and not midway in a bond.", "In r²SCAN another route's end, with the products placed otherwise, lies 0.31 eV under this one's, so the barrier from there is that much higher."], "conventions": "The reaction energy is the end's less the start's. Each is this route's own local minimum, with the reactants or the products side by side, and their lowest form can lie well under it. Atoms keep their numbers in the clean stack, but for added ones and the site's own H, which follow those, and z runs across the layers. Each near atom is given in one periodic image, so a bond may cross the cell's edge. An IAO charge is an atom's charge in our DFT code's intrinsic atomic orbitals.", "bonds_in_HSE06": {"broken": ["Ga93–As101", "As101–H243"], "formed": ["Ga93–H243", "As101–As104"]}, "barrier_eV": {"HSE06": 1.69, "HISS": 1.71, "r²SCAN": 1.69, "RPBE": 1.7}, "reverse_barrier_eV": {"HSE06": 0.08, "HISS": 0.08, "r²SCAN": 0.07, "RPBE": 0.05}, "reaction_energy_eV": {"HSE06": 1.61, "HISS": 1.62, "r²SCAN": 1.62, "RPBE": 1.65}, "agreement_of_the_functionals": {"spread_of_the_barrier": "0.02 eV, or 1% of HSE06's barrier", "all_give_the_reaction_energy_one_sign": true}, "paths": {"HSE06": {"distance_along_it_angstrom": [0.0, 0.99, 1.74, 2.39, 3.06, 4.18, 4.87], "uncorrected_energy_eV": [0.0, 0.91, 1.03, 1.03, 1.1, 1.69, 1.62], "lengths_angstrom": {"Ga93–As101": [2.47, 2.4, 2.47, 2.41, 2.53, 3.51, 3.89], "Ga93–H243": [2.95, 2.07, 1.69, 2.0, 1.69, 1.56, 1.55], "As101–As104": [3.36, 2.86, 2.5, 2.78, 2.51, 2.41, 2.43], "As101–H243": [1.55, 1.88, 2.68, 1.99, 2.53, 2.64, 2.63]}}, "r²SCAN": {"distance_along_it_angstrom": [0.0, 0.71, 1.39, 1.88, 2.53, 3.31, 3.98], "uncorrected_energy_eV": [0.0, 0.31, 1.11, 1.07, 1.29, 1.69, 1.62], "lengths_angstrom": {"Ga93–As101": [2.47, 2.43, 2.43, 2.5, 2.72, 3.52, 3.88], "Ga93–H243": [2.95, 2.4, 1.85, 1.69, 1.62, 1.55, 1.54], "As101–As104": [3.4, 3.19, 2.65, 2.53, 2.51, 2.42, 2.44], "As101–H243": [1.55, 1.59, 2.21, 2.58, 2.42, 2.63, 2.63]}}}, "hydrogen's_vibrations_in_r²SCAN": {"moving_atoms_with_all_others_held": ["H243"], "harmonic_modes_per_cm": {"start": [579, 645, 1927], "top": [478, 542, 1890], "end": [482, 499, 1956]}, "note": "The top's unstable mode needs atoms that are held here, so it isn't among these, and the top's zero-point term keeps a mode too many.", "zero_point_energy_to_add_eV": {"barrier": {"H": -0.015, "D": -0.011}, "reverse_barrier": {"H": -0.002, "D": -0.001}, "reaction_energy": {"H": -0.013, "D": -0.009}}}, "rates": {"about": "Estimates as (kT/h) exp(−barrier/kT), with any zero-point term above, and with no entropy or tunnelling. They are for atoms that already lie as at that end, so the supply of a reactant isn't in them. A barrier under 0.15 eV has none, nor has a path with no top between its ends, or an end that is held or that lies over a dip. The isotope ratio is from the harmonic partition functions of the modes above. An error of 0.1 eV is a factor of 18 at 125 °C, and of 6 at 400 °C.", "forward at 125 °C": {"log10_per_second": {"HSE06": -8.3, "HISS": -8.5, "r²SCAN": -8.3, "RPBE": -8.4}, "spread_in_decades": 0.2, "rate_over_that_with_D_for_every_moving_H": 1.1}, "forward at 400 °C": {"log10_per_second": {"HSE06": 0.6, "HISS": 0.5, "r²SCAN": 0.6, "RPBE": 0.5}, "spread_in_decades": 0.1, "rate_over_that_with_D_for_every_moving_H": 1.0}}, "electrons_in_HSE06": {"gap of GaAs, eV": 1.25, "start": {"iao_charges": {"H243": -0.06, "As101": -0.08, "Ga93": 0.08}}, "top": {"iao_charges": {"H243": -0.12, "As101": -0.31, "Ga93": 0.07}, "localised orbitals over the valence edge of GaAs": [{"eV": 0.12, "spin": "both", "filling": 1.0, "largest_shares": {"As101": 0.46}}]}, "end": {"iao_charges": {"H243": -0.11, "As101": -0.25, "Ga93": 0.07}, "localised orbitals over the valence edge of GaAs": [{"eV": -0.17, "spin": "both", "filling": 1.0, "largest_shares": {"As101": 0.38, "H243": 0.06, "As104": 0.06}}]}}, "ends_in_HSE06": {"start": [{"atom": "H243", "bonds_angstrom": {"As101": 1.553}}, {"atom": "As101", "bonds_angstrom": {"H243": 1.553, "Ga93": 2.47, "Ga94": 2.525}, "bond_angles_degrees": [91.6, 95.4, 102.8]}, {"atom": "Ga93", "bonds_angstrom": {"As82": 2.435, "As87": 2.468, "As101": 2.47, "As100": 2.507}, "bond_angles_degrees": [92.7, 107.0, 111.0, 112.6, 115.3, 117.2]}], "end": [{"atom": "H243", "bonds_angstrom": {"Ga93": 1.55}}, {"atom": "As101", "bonds_angstrom": {"As104": 2.432, "Ga94": 2.519, "Al144": 2.645}, "bond_angles_degrees": [107.1, 110.0, 141.8]}, {"atom": "Ga93", "bonds_angstrom": {"H243": 1.55, "As82": 2.397, "As100": 2.476, "As87": 2.482}, "bond_angles_degrees": [96.6, 106.9, 110.2, 111.8, 114.1, 116.0]}]}, "near_atoms_in_HSE06_angstrom": {"start": {"H243": [0.02, 1.03, 0.96], "Ga93": [-0.26, -1.28, -0.86], "As101": [1.11, -0.06, 0.78], "Ga94": [2.61, 1.35, -0.68], "As82": [-1.66, 0.11, -2.29], "As100": [-2.23, -2.21, 0.38], "O188": [-0.62, -0.8, 3.32], "As85": [1.11, 2.81, -2.09], "As87": [1.11, -2.88, -2.15], "Ga90": [-3.13, 1.42, -0.78], "Al242": [-1.69, -2.16, 2.72], "Al144": [1.35, -0.95, 3.5], "Ga77": [-0.24, 1.49, -3.67], "As98": [-2.23, 3.28, 0.65], "Al134": [-1.48, 0.71, 3.8], "Ga95": [-0.43, 4.23, -0.76], "O112": [-0.44, 2.16, 3.65], "As104": [3.63, -2.24, 0.38], "O237": [2.34, 0.52, 3.79], "Ga78": [2.57, -1.44, -3.56], "As86": [4.03, 0.01, -2.23], "Al234": [1.33, 1.98, 4.04], "O186": [2.48, -2.29, 3.35], "As102": [4.21, 2.51, 0.74], "Al140": [4.11, -2.58, 2.64], "Ga89": [5.52, -1.44, -0.86], "Al160": [4.06, 0.58, 4.52]}, "top, those over 0.1 Å from the start": {"H243": [0.0, 0.0, 0.0], "Ga93": [-0.52, -1.13, -0.94], "As101": [2.35, -0.63, 1.03], "Ga94": [2.75, 1.22, -0.6], "As82": [-1.91, 0.12, -2.45], "O188": [-0.53, -0.76, 3.24], "As85": [1.08, 2.67, -2.0], "As87": [0.98, -2.74, -2.12], "Ga90": [-3.24, 1.43, -0.84], "Al144": [1.48, -0.99, 3.49], "As104": [3.76, -2.47, 0.37], "O237": [2.33, 0.53, 3.9], "O186": [2.59, -2.36, 3.47], "Al140": [4.18, -2.53, 2.7]}, "end, those over 0.1 Å from the start": {"H243": [0.35, -0.31, -0.02], "Ga93": [-0.47, -1.22, -0.98], "As101": [2.66, -0.47, 1.22], "Ga94": [2.8, 1.27, -0.6], "As82": [-1.85, 0.11, -2.4], "O188": [-0.55, -0.76, 3.23], "As85": [1.1, 2.67, -2.0], "As87": [0.99, -2.83, -2.19], "Ga90": [-3.24, 1.42, -0.83], "Al144": [1.45, -0.98, 3.51], "As104": [3.71, -2.49, 0.36], "O237": [2.29, 0.54, 3.94], "O186": [2.56, -2.37, 3.48], "As102": [4.32, 2.61, 0.72], "Al140": [4.15, -2.48, 2.7]}}, "other_routes_in_r²SCAN": ["Its end relaxed to the start's bonds, or most of the way.", "Its top lies 0.29 eV over the given one's, and in it As101–As104 also forms."], "run_times": ["r²SCAN relaxation in our DFT code (242 atoms): 146 s on 16 vCPUs (AMD EPYC).", "r²SCAN single point with a search for lower states in our DFT code, 4 runs (242 atoms): 100 to 218 s each on 32 vCPUs (AMD EPYC, Intel Xeon).", "sketches of the reaction's routes from a model of springs: 3 s on 2 vCPUs (AMD EPYC).", "searches for saddles and their ends with a learned potential, and not DFT (242 atoms): 18 s on one shared H100.", "search of the reaction's routes with the learned potential PET-MAD (242 atoms): 600 s on 16 vCPUs (Intel Xeon).", "r²SCAN single point in our DFT code, 3 runs (242 atoms): 86 to 135 s each on 16 vCPUs (AMD EPYC, Intel Xeon, Intel Xeon 6975P-C).", "r²SCAN relaxation of a reaction's end in our DFT code, 5 runs (242 atoms): 132 to 306 s each on 16 vCPUs (AMD EPYC).", "r²SCAN elastic band in our DFT code, 2 runs (242 atoms): 1,136 to 1,488 s each on 32 vCPUs (AMD EPYC 9755).", "HSE06 relaxation in our DFT code (242 atoms): 32 s on one H200.", "HSE06 single point with a search for lower states in our DFT code (242 atoms): 48 s on one H200.", "HSE06 relaxation of a reaction's end in our DFT code, 2 runs (242 atoms): 218 to 337 s each on 32 vCPUs (AMD EPYC, Intel Xeon).", "HSE06 elastic band in our DFT code (242 atoms): 123 s on one H100.", "HSE06 single point with a search for lower states in our DFT code, 3 runs (242 atoms): 870 to 2,273 s each on 32 vCPUs (AMD EPYC, Intel Xeon).", "HISS single point with a search for lower states in our DFT code, 3 runs (242 atoms): 828 to 3,003 s each on 32 vCPUs (AMD EPYC, Intel Xeon).", "HISS single point with a search for lower states in our DFT code (242 atoms): 74 s on one H200.", "RPBE single point with a search for lower states in our DFT code, 4 runs (242 atoms): 73 to 111 s each on 32 vCPUs (AMD EPYC).", "r²SCAN displacements of hydrogen in our DFT code, 3 runs (242 atoms): 244 to 672 s each on 16 vCPUs (AMD EPYC, Intel Xeon)."]}